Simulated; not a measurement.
{"formula": "Ti2NiIr9", "space_group": "P4/mmm", "property": "Bader charges", "method": {"name": "r²SCAN, with Bader's analysis of the density", "program": "our DFT code", "known_error": "In our tests on over 100 crystals, our DFT code's and VASP's mean charges of an element differed by 0.01 e in the median, and by about 0.3 e at most, in perchlorates, where our DFT code's match a calculation with all the electrons."}, "notes": ["Sites are numbered by element in the order of the structure's list, and are given only where an element's atoms differ by 0.05 e or more.", "A Bader charge is not an oxidation state: in a salt it's usually smaller, and in an alloy it also counts how the atoms share the space.", "Our own script averages the atoms' charges, and gives any maximum of the density on a bond between two like atoms of a non-metal or metalloid to those atoms.", "Electrons between the atoms, as in an electride, count as an atom's unless the density has a maximum there.", "The values leave out spin–orbit coupling."], "caution": "The crystal's structure or ground state is in some doubt; see the notes after the results.", "values": {"mean_charges_e": {"Ti": 1.64, "Ni": 0.38, "Ir": -0.41}, "charges_of_unlike_sites_e": {"Ir1": -0.2, "Ir2": -0.52, "Ir3": -0.51, "Ir4": -0.35}, "mean_basin_volumes_Å3": {"Ti": 8.2, "Ni": 9.7, "Ir": 15.8}}, "structure": {"cell": {"a": 3.821, "c": 11.517}, "sites": [["Ti", "2g", 0, 0, 0.3306], ["Ni", "1a", 0, 0, 0], ["Ir", "1c", 0.5, 0.5, 0], ["Ir", "2e", 0, 0.5, 0.5], ["Ir", "2h", 0.5, 0.5, 0.3326], ["Ir", "4i", 0, 0.5, 0.1639]], "relaxed_in": "r²SCAN", "starting_structure": "a calculated one from the Alexandria database"}, "ground_state": {"method": "r²SCAN", "program": "our DFT code", "energy_above_hull_meV_per_atom": 45, "magnetic_order": "none", "kind_of_order_is_decided_in_this_method": false}, "notes_on_the_results": {"notes": ["The remaining notes are on the crystal's structure and ground state.", "The magnetic order is undecided, since the lowest states are too close to rank with confidence."]}, "run_times": {"this_property": ["Our DFT code, r²SCAN single point with Bader charges (12 atoms, 648 k-points): 30 s on 4 vCPUs (AMD EPYC)."]}}